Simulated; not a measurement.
{"formula": "Cs3AuPb4", "space_group": "Pmmn", "property": "Bader charges", "method": {"name": "r²SCAN, with Bader's analysis of the density", "program": "our DFT code", "known_error": "In our tests on over 100 crystals, our DFT code's and VASP's mean charges of an element differed by 0.01 e in the median, and by about 0.3 e at most, in perchlorates, where our DFT code's match a calculation with all the electrons."}, "notes": ["Sites are numbered by element in the order of the structure's list, and are given only where an element's atoms differ by 0.05 e or more.", "A Bader charge is not an oxidation state: in a salt it's usually smaller, and in an alloy it also counts how the atoms share the space.", "Our own script averages the atoms' charges, and gives any maximum of the density on a bond between two like atoms of a non-metal or metalloid to those atoms.", "The values leave out spin–orbit coupling.", "The remaining notes are on the crystal's structure and ground state.", "In an intermetallic compound, boride, carbide or silicide of a transition metal, the gap in r²SCAN can be too wide as well as too narrow."], "values": {"mean_charges_e": {"Cs": 0.72, "Au": -0.75, "Pb": -0.35}, "charges_of_unlike_sites_e": {"Pb1": -0.38, "Pb2": -0.33}, "mean_basin_volumes_Å3": {"Cs": 44.6, "Au": 34.3, "Pb": 47.2}}, "structure": {"origin_choice": 2, "cell": {"a": 7.477, "b": 14.1, "c": 6.934}, "sites": [["Cs", "2a", 0.25, 0.25, 0.0479], ["Cs", "4e", 0.25, 0.0021, 0.6743], ["Au", "2b", 0.25, 0.75, 0.8158], ["Pb", "4e", 0.25, 0.6357, 0.1676], ["Pb", "4f", 0.5318, 0.25, 0.5345]], "relaxed_in": "r²SCAN", "starting_structure": "a calculated one from the Materials Project"}, "ground_state": {"method": "r²SCAN", "program": "our DFT code", "energy_above_hull_meV_per_atom": 0, "magnetic_order": "none"}, "notes_on_the_results": {"notes": ["The basins leave out 2% of the cell, where the density is under 0.001 electrons per bohr³."]}, "run_times": {"this_property": ["Our DFT code, r²SCAN single point with Bader charges (16 atoms, 60 k-points): 57 s on 4 vCPUs (Intel Xeon)."]}}